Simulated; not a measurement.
{"formula": "SrMg3TiN4", "space_group": "Cm", "property": "effective masses", "method": {"name": "r²SCAN without spin–orbit coupling or phonons, as the bare bands' conductivity masses, averaged over each edge's carriers at 300 K", "program": "The DFT code and BoltzTraP2 26.3.1", "known_error": "In our tests against HSE06 with spin–orbit coupling, r²SCAN's mean masses were 8% off for the electrons of 12 semiconductors and 13% off for the holes of nine, which were mostly too light."}, "notes": ["A carrier's mass is the harmonic mean over directions.", "The distance to the next band is the least at one k-point, among the states within 0.1 eV of the edge.", "Coordinates of k are in the reciprocal axes of the conventional cell.", "The remaining notes are on the crystal's structure and ground state.", "The gap in r²SCAN is typically 20 to 30% too narrow, by our tests."], "caution": "Some of these results are doubtful; see the notes after them.", "values": {"electron_mass_mₑ": 1.7, "electron_masses_by_direction_mₑ": {"along b": 1.0, "at 20° from [101]": 2.4, "at 6° from [10−1]": 2.8}, "electron_density_of_states_mass_mₑ": 4.0, "effective_density_of_conduction_states_at_300_K_per_cm3": 2e+20, "conduction_bottom_at": "near k = (0.25, 0.43, −0.35)", "distance_to_the_next_conduction_band_eV": 0.36, "hole_mass_mₑ": 1.6, "hole_masses_by_direction_mₑ": {"along b": 1.1, "at 9° from c": 1.3, "at 9° from the normal to the bc plane": 3.3}, "hole_density_of_states_mass_mₑ": 3.3, "effective_density_of_valence_states_at_300_K_per_cm3": 1.5e+20, "valence_top_at": "near k = (0, 0.17, 0)", "distance_to_the_next_valence_band_eV": 0.07}, "structure": {"cell": {"a": 11.71, "b": 3.438, "c": 8.337, "beta": 134.07}, "sites": [["Sr", "2a", 0, 0, 0], ["Mg", "2a", 0.1741, 0, 0.8271], ["Mg", "2a", 0.366, 0, 0.5538], ["Mg", "2a", 0.8147, 0, 0.1869], ["Ti", "2a", 0.6309, 0, 0.4469], ["N", "2a", 0.2095, 0, 0.6151], ["N", "2a", 0.4136, 0, 0.1782], ["N", "2a", 0.5907, 0, 0.8559], ["N", "2a", 0.7439, 0, 0.3594]], "relaxed_in": "r²SCAN", "starting_structure": "a calculated one, made by putting other elements into a structure from the Materials Project or the Crystallography Open Database and relaxing it with the learned potential PET-OMat"}, "ground_state": {"method": "r²SCAN", "program": "dft", "energy_above_hull_meV_per_atom": 35, "magnetic_order": "none"}, "notes_on_the_results": {"notes": ["HSE06 puts the conduction bottom at Γ, so the electrons' masses may differ from these.", "The remaining notes are on the crystal's structure and ground state.", "The crystal lies 35 meV per atom above another structure of this formula, one built by analogy with a form of SrMg₃SiN₄, in space group I4_1/a."]}, "run_times": {"this_property": ["r²SCAN single point with band energies, 2 runs (9 atoms, 81 k-points): 9 s (bands at 2 k-points) and 21 s (bands at 134 k-points) on 4 vCPUs (AMD EPYC).", "r²SCAN single point with band energies, 4 runs (9 atoms, 81 k-points): from 8 s (bands at 290 k-points) to 10 s (bands at 320 k-points) on 16 vCPUs (AMD EPYC), summing to 37 s.", "BoltzTraP2, band interpolation and Boltzmann transport (9 atoms, 4 bands, 632 irreducible k-points): 21 s on 4 vCPUs (AMD EPYC).", "Together these used 13 vCPU-minutes."]}}